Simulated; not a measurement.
{"formula": "Na3Co(AsO4)(BO3)", "space_group": "P2_1/m", "property": "orbital make-up of the electronic states", "method": {"name": "r²SCAN+U (U = 2.3 eV on Co), with Löwdin's projections of the states", "program": "our DFT code", "known_error": "In our tests on eleven compounds of Cr to Ni, VASP's U, which acts on other orbitals than our DFT code's, gave the d states 1 to 9 points more of the valence edge, in one made the lowest empty state another band's, and moved the d states' centre up by up to 0.4 eV and the anion's p down by up to 0.6 in the five where those were compared, while another choice of orbitals often changes a share by 10 to 60% of itself."}, "notes": ["Our DFT code projects the states on free atoms' orbitals, made orthogonal by Löwdin's method, and our own script averages over energy, so counts and shares are approximate.", "A shell's centre is the mean energy of the middle 80% of its filled states, over all its element's atoms, and its marks are the means around their 10% and 90% points. Its count includes its share of the bonds, so a formally empty shell has one too.", "What a shell has below the lowest energy that is counted, as in the 2s bands of N, O and F, is left out, so its count can be short.", "Energies are from the valence-band top, and states are counted down to −12 eV, or −17 for As 4s. A shell may have gaps between its marks, so its centre is a mean and needn't be a level. Weight in a distant band can pull a mark far out, and the centre too.", "The U lowers the filled states of the shell that it acts on and raises the empty ones, so these figures depend on its size.", "The shares of the highest filled and the lowest empty state are means over any states that are degenerate with them. Those within 0.3 eV can differ, since a flatter band nearby can outweigh that state.", "The rest of the states lies in shells that aren't named, such as most elements' outer s, or in no orbital, as between the atoms. Most metals' empty p shells aren't projected on, so their neighbours' counts and shares take in part of that weight.", "The remaining notes are on the crystal's structure and ground state.", "In a compound of low-spin Fe, Co or Ni without moments, the gap in r²SCAN+U can be too wide as well as too narrow."], "values": {"filled_shells": {"Co 3d": {"electrons_per_atom": 7.2, "centre_eV": -1.65, "lower_mark_eV": -4.5, "upper_mark_eV": -0.2}, "B 2p": {"electrons_per_atom": 1.1, "centre_eV": -3.55, "lower_mark_eV": -4.9, "upper_mark_eV": -1.7}, "As 4s": {"electrons_per_atom": 0.5, "centre_eV": -8.81, "lower_mark_eV": -9.1, "upper_mark_eV": -6.5}, "As 4p": {"electrons_per_atom": 1.2, "centre_eV": -5.01, "lower_mark_eV": -6.0, "upper_mark_eV": -2.4}, "O 2p": {"electrons_per_atom": 5.0, "centre_eV": -2.5, "lower_mark_eV": -5.6, "upper_mark_eV": -0.4}}, "shares_within_0.3_eV_of_the_valence_band_top_percent": {"O 2p": 67, "Co 3d": 31, "the rest": 2}, "shares_within_0.3_eV_of_the_conduction_band_bottom_percent": {"Co 3d": 70, "O 2p": 16, "As 4s": 4, "As 4p": 2, "the rest": 8}, "shares_of_the_highest_filled_state_percent": {"O 2p": 65, "Co 3d": 34, "the rest": 1}, "shares_of_the_lowest_empty_state_percent": {"Co 3d": 70, "O 2p": 14, "As 4s": 4, "As 4p": 1, "the rest": 10}}, "structure": {"cell": {"a": 5.215, "b": 6.427, "c": 8.952, "beta": 92.42}, "sites": [["Na", "2e", 0.232, 0.25, 0.074], ["Na", "4f", 0.2466, -0.004, 0.7493], ["Co", "2e", 0.7834, 0.25, 0.673], ["B", "2e", 0.721, 0.25, 0.9297], ["As", "2e", 0.2835, 0.25, 0.4271], ["O", "2e", 0.1196, 0.25, 0.5831], ["O", "2e", 0.5288, 0.25, 0.8172], ["O", "2e", 0.6037, 0.25, 0.4721], ["O", "2e", 0.6863, 0.25, 0.0763], ["O", "2e", 0.9582, 0.25, 0.8632], ["O", "4f", 0.2085, 0.0501, 0.309]], "relaxed_in": "r²SCAN+U (U = 2.3 eV on Co)", "starting_structure": "a calculated one from the Alexandria database"}, "ground_state": {"method": "r²SCAN+U", "program": "our DFT code", "energy_above_hull_meV_per_atom": 50, "magnetic_order": "none"}, "run_times": {"this_property": ["Our DFT code, r²SCAN+U single point with density of states (26 atoms, 60 k-points, 693-point k-mesh for the density of states): 1.7 min on 16 vCPUs (Intel Xeon)."]}}